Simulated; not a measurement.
{"formula": "CrNpOS2", "space_group": "C2/m", "property": "plasma frequency and Fermi velocity", "method": {"name": "r²SCAN", "program": "The DFT code and BoltzTraP2 26.3.1", "known_error": "In our tests on 28 metals, its plasma frequencies missed the measured ones by 13% in the median and were mostly too high, most of all in the magnets Fe and FeSn, at 1.7 and 2.6 times the measured."}, "notes": ["BoltzTraP2 interpolated the bands from 908 irreducible k-points. The sums over the Fermi surface are at 300 K, without spin–orbit coupling. The plasma frequency is Drude's, unscreened. All electrons are taken to have one mean free path λ, which isn't calculated. Correlations that make electrons heavier are left out.", "In reality an actinide's 5f bands are much changed by spin–orbit coupling and by correlation, which are left out, so these figures are only a rough guide wherever those bands reach the Fermi level.", "These are the figures of the magnetic order that is given, and can change much with that order.", "The remaining notes are on the crystal's structure and ground state.", "A partly filled 5f shell has several states in r²SCAN, and a calculation can end in one that is up to 0.1 eV per atom above the lowest, with another gap and another ranking of the magnetic orders.", "The ground state's moments on neptunium are the spins alone, without the orbital moments that spin–orbit coupling brings. The real moments on neptunium, and their order, may be quite different, or they may vanish.", "r²SCAN puts the filled 5f levels of neptunium too high and the empty ones too low, which can close a gap, and then makes its magnetic order unreliable.", "r²SCAN can give a metal moments that are too large, or that the real one lacks, and can choose the wrong order."], "caution": "Some of these results are doubtful; see the notes after them.", "values": {"plasma_frequency_eV": 0.2, "rms_fermi_velocity_1e5_m_per_s": 1.24, "resistivity_times_mean_free_path_1e-16_ohm_m2": null, "lowest_plasma_frequency_eV": 0.13, "highest_plasma_frequency_eV": 0.25, "resistivity_times_mean_free_path_along_best_axis_1e-16_ohm_m2": null, "resistivity_times_mean_free_path_along_worst_axis_1e-16_ohm_m2": null, "spin_polarisation_of_current_percent": 100}, "structure": {"cell": {"a": 11.417, "b": 3.665, "c": 7.923, "beta": 90.89}, "sites": [["Cr", "2a", 0, 0, 0], ["Cr", "2d", 0, 0.5, 0.5], ["Np", "4i", 0.2341, 0, 0.2898], ["O", "4i", 0.3335, 0, 0.5612], ["S", "4i", 0.0453, 0, 0.6983], ["S", "4i", 0.3619, 0, 0.9678]], "relaxed_in": "r²SCAN", "starting_structure": "a calculated one from the Open Quantum Materials Database"}, "ground_state": {"method": "r²SCAN", "program": "dft", "energy_above_hull_meV_per_atom": 0, "magnetic_order": "ferrimagnetic", "kind_of_order_is_decided_in_this_method": false}, "notes_on_the_results": {"notes": ["The plasma frequency is 0.25 eV normal to the ab plane, 0.20 along b and 0.13 along a, with a root mean square of 0.20.", "The resistivity times λ is 1400 × 10⁻¹⁶ Ω m² at 5° from the normal to the ab plane, 1700 along b and 3400 at 5° from a, with a harmonic mean of 1900. A product of over 999 isn't given as a value, since it is only rough, and the k-mesh's noise can make it far too low.", "The mean plasma frequency is 0.20 eV for the majority spin and 0.01 eV for the minority spin, which add in squares. In these sums the two spins have 0.02 and 0.00 states per eV and atom. With one relaxation time, the current's spin polarisation is 100%, in favour of the majority spin.", "A plasma frequency under 0.2 eV may be mostly the k-mesh's noise.", "In this method it has few carriers, whose number rests on a slight overlap of the bands, so these figures are only rough.", "The remaining notes are on the crystal's structure and ground state.", "The magnetic order is undecided, since the lowest states are too close to rank with confidence.", "The ground state's bands, in r²SCAN, touch or overlap only slightly, and that functional can close a real gap.", "Spin–orbit coupling takes the ground state's density of states at the Fermi level from 0.03 to 0.13 per eV per atom."]}, "run_times": {"this_property": ["r²SCAN single point with band energies, 6 runs (10 atoms, 588 k-points, spin-polarised): from 46 s (bands at 124 k-points) to 1.8 min (bands at 334 k-points) on 16 vCPUs, summing to 6.3 min.", "BoltzTraP2, band interpolation and Boltzmann transport, 3 runs (10 atoms, 9 bands): from 5 s (124 irreducible k-points) to 7 s (908 irreducible k-points) on 4 vCPUs (AMD EPYC), summing to 18 s.", "Together these used 1.7 vCPU-hours."]}}